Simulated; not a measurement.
{"film": "amorphous In–Zn oxide (In:Zn = 1:5)", "defect": "one H in an oxygen vacancy", "method": "Plane-wave PAW DFT in VASP 6.6.1, with the potentials In_d, Ga_d_GW, Zn, O and H, at 450 eV, in a periodic amorphous cell of about 72 metal atoms, made self-consistent at the one k-point (¼, ¼, ¼). Each run begins with a rough one in PBEsol, which in a charged cell gives a BRMIX warning, as it starts from neutral atoms. Every run is a single point at a structure that r²SCAN relaxed in our DFT code, in a cell that a learned potential had quenched. A defect's structure is a minimum from a search about one site. It needn't be the lowest there, nor its charge the stable one. The cell has one defect for about 100 O, and a uniform background cancels any charge. Its O are matched to the perfect film's by the least movement, which also names any vacant site, and a distance from the defect is from the nearest of that site and its H. r²SCAN and LAK are meta-GGAs, and HSE06 is a screened hybrid. A shift is a core electron's binding energy, as XPS sees it, less its element's mean in the perfect cell. An initial-state shift has no hole, and is that of the depth of r²SCAN's 1s level, for the metals too. A shift with the hole comes from the cost in total energy of taking an electron from one atom's O 1s, In 3d, Ga 2p or Zn 2p shell and out of the cell, while the valence electrons relax, without spin, and the atoms and the other core electrons are held. That cost less the 1s level's depth is set against its mean over eight O, or two atoms of that metal, drawn at random from the perfect cell, and the difference is added to the initial-state shift. A defect's cell is aligned with the perfect one on the levels of the half of the atoms that lie furthest from the defect. The atoms described are any hydroxyl's O, the nearest metal to any H on metal and, where electrons are trapped, the nearby metal or pair of metals whose spheres gain most s electrons in r²SCAN. Beside an H, those must also match the metals that hold the electrons in our DFT code. If that leaves no O or no metal, the most changed one is added, which is that within 4 Å whose 1s level the defect moves most, up or down. In, Ga and Zn count as bonded to O within 2.65, 2.35 and 2.5 Å, and to H within 2.45, 2.2 and 2.25, and H to O within 1.3.", "film's_making": "The film is modelled by 6 cubic, periodic and stoichiometric cells of 150 atoms, with no surface and no hydrogen of their own. A learned potential cooled each from a melt, at 30 K/ps from 1,900 to 700 K, at no pressure. Most compositions were cooled more slowly, but those like this one then tend to crystallise. 2 more of this film's cells were dropped for beginning to crystallise. r²SCAN relaxed the cells to zero pressure, though a cube keeps a shear stress of about 1 GPa, and aged them: it put a vacancy (neutral, and +2) or a proton at each O, or a hydride beside each metal atom, relaxed, undid that and relaxed again, and kept any form that was over 0.04 eV lower with no O–O or metal–metal bond. A wider search can still find lower ones. A sputtered or ALD film isn't made so, and its structure may differ.", "known_errors": "An initial-state shift can have the wrong sign beside a defect: in our first 450 or so defects, r²SCAN's hole added 0.4 to 1.0 eV at a hydroxyl, and took 0.3 to 1.0 eV from a metal with trapped electrons, 0.2 ± 0.1 from a hydride's metal and 0.1 ± 0.2 from an O beside a vacancy. Beside a charged defect that was alone, with no free carriers, the shifts would be roughly 0.2 eV higher for each positive charge and lower for each negative one, which can be 100% of them, and that isn't added. The few drawn atoms leave the zero of the shifts with a hole unsure by about 0.04 eV, or 8% of a shift of 0.5 eV. In five defects' cells, a cutoff of 600 eV or four k-points moved r²SCAN's shifts by at most 0.01 eV, or 2% of their mean size. Between gases, such shifts were within about 5% of those of PySCF with all electrons, though each metal had only two or three gases. No larger cell was tried, and no second code has repeated a film.", "lab_check": "Against hydroxyls' measured O 1s shifts in eight crystalline hydroxides and oxyhydroxides, r²SCAN's were 14% (0.16 eV) off on average, mostly too small, which passes our bar of 25%. LAK's and HSE06's were 12% off. In amorphous InGaZnO₄, ZnGa₂O₄ and ZnAl₂O₄, seven separations of O 1s from a metal's line, less the same in that metal's own oxide, were 92% (0.23 eV) off in r²SCAN, which misses that bar, though the sources themselves scatter by 0.1 to 0.3 eV. The shifts of metal–metal bonds in GaSe and InSe had the right sign and were 33% too small, but are too few for a test. No shift at a vacancy or a hydride was checked.", "series": "XPS shifts: single H atoms in oxygen vacancies in amorphous In–Zn oxide (In:Zn = 1:5)", "cell": {"name": "cell 6, site 120", "atoms_with_no_defect": "In12 Zn60 O78", "side_Å": 12.22, "film's_density_g/cm³": 5.92}, "charge": "−1", "hydrogen_is": "H on metal", "metals_about_the_vacant_site_in_the_perfect_film": "Zn4", "atoms_within_4_Å_of_the_defect_or_described_below,_by_their_numbers_in_this_cell,_xyz_in_Å": "the vacant site: -0.50 -3.85 0.74; H 149: 0.00 0.00 0.00; Zn 42: -0.78 1.00 -0.99; Zn 41: 0.05 -0.73 1.51; In 4: 1.40 -3.64 0.52; Zn 65: -1.66 -2.44 -0.01; Zn 60: 0.08 -4.58 2.49; Zn 33: -1.07 -5.73 0.16; Zn 38: 1.68 -1.09 -0.70; O 106: -2.58 -4.14 0.42; O 101: 0.09 -2.38 -0.87; O 133: 2.18 0.82 -0.91; O 135: 0.41 0.84 2.60; O 121: -2.60 0.99 -0.13; O 117: 1.75 -1.64 1.42; O 138: -0.73 5.83 1.98; O 111: -1.72 -1.49 1.84; O 145: 0.57 -5.98 -0.96; Zn 53: -0.58 -1.43 -2.52; O 77: -0.39 2.89 -0.51; O 140: -1.53 -4.08 3.52; O 80: -0.87 0.57 -2.88; Zn 19: 1.64 2.58 -0.35; In 5: -3.24 -4.32 2.42; Zn 56: -2.87 0.15 1.60; O 87: -2.52 -1.56 -1.60; O 90: 1.75 -1.24 -2.81; Zn 20: -0.75 2.31 2.58; Zn 13: -1.59 -2.16 3.74; O 107: -1.43 -4.31 -2.86; Zn 64: 2.52 0.73 2.68; O 78: 1.27 -4.29 4.06; O 147: 3.08 -5.09 1.27; O 84: 2.88 -2.89 -0.83; Zn 54: 2.33 5.87 -0.08; O 98: -2.54 5.35 -0.59; Zn 40: 2.54 0.62 -2.89", "about_this_form": ["In r²SCAN this form's highest filled level lies over the conduction edge or within 0.3 eV of it, so in a larger cell the band may take its electrons.", "Its H is bonded as at charge +1, and metals nearby trap the two further electrons. Except in Ga-rich films with no In, such forms nearly always lie over their site's form at +1 in HSE06, even with the Fermi level at the conduction edge."], "atoms": [{"line": "O 1s of atom 101", "is": "the most changed O within 4 Å", "neighbours_(and_how_many_O_each_metal_has)": "Zn at 1.95 Å (4 O), Zn at 2.02 Å (5 O), Zn at 2.06 Å (5 O), In at 2.29 Å (4 O)", "from_the_defect_Å": 2.26, "in_the_perfect_film": "Zn at 1.96 Å (4 O), Zn at 1.99 Å (4 O), Zn at 2.01 Å (4 O), Zn at 2.09 Å (4 O)", "moved_from_there_Å": 1.47, "initial-state_shift_in_r²SCAN_eV": -0.59, "of_which_the_change_from_the_perfect_film_eV": -0.56, "shift_with_the_hole_eV": {"r²SCAN": -0.77, "LAK": -0.8, "HSE06": -0.83}}, {"line": "Zn 2p of atom 42", "is": "the nearest metal to an H on metal", "neighbours": "O at 1.94, 2.00 and 2.02 Å; H at 1.61 Å; nearest metal In at 2.85 Å", "from_the_defect_Å": 1.61, "in_the_perfect_film": "O at 1.96, 1.97, 1.99 and 2.06 Å; nearest metal Zn at 2.64 Å", "moved_from_there_Å": 0.24, "initial-state_shift_in_r²SCAN_eV": 0.24, "of_which_the_change_from_the_perfect_film_eV": 0.23, "shift_with_the_hole_eV": {"r²SCAN": -0.09, "LAK": -0.11, "HSE06": -0.09}}, {"line": "In 3d of atom 4", "is": "a metal with a share of the trapped electrons", "neighbours": "O at 2.13, 2.22, 2.29 and 2.34 Å; nearest metal Zn at 2.55 Å", "from_the_defect_Å": 1.93, "in_the_perfect_film": "O at 2.07, 2.12, 2.14, 2.18 and 2.26 Å; nearest metal Zn at 2.90 Å", "moved_from_there_Å": 0.2, "s_electrons_gained_in_r²SCAN": 0.15, "initial-state_shift_in_r²SCAN_eV": 0.12, "of_which_the_change_from_the_perfect_film_eV": -0.07, "shift_with_the_hole_eV": {"r²SCAN": -0.43, "LAK": -0.45, "HSE06": -0.54}}, {"line": "Zn 2p of atom 60", "is": "a metal with a share of the trapped electrons", "neighbours": "O at 1.97, 2.00 and 2.05 Å; nearest metal In at 2.55 Å", "from_the_defect_Å": 1.98, "in_the_perfect_film": "O at 1.92, 1.95, 1.99 and 2.00 Å; nearest metal Zn at 2.73 Å", "moved_from_there_Å": 0.26, "s_electrons_gained_in_r²SCAN": 0.06, "initial-state_shift_in_r²SCAN_eV": 0.59, "of_which_the_change_from_the_perfect_film_eV": 0.51, "shift_with_the_hole_eV": {"r²SCAN": -0.16, "LAK": -0.23, "HSE06": -0.21}}], "other_atoms_within_4_Å": {"columns": "the atom (and its neighbours), its distance from the defect in Å, its initial-state shift in r²SCAN, and the change in that from the perfect film, in eV", "rows": ["Zn 41 (3 O and 1 H, was 4 O) 1.68 0.33 0.49", "Zn 65 (4 O) 1.98 -0.02 0.23", "Zn 33 (4 O) 2.05 0.27 0.19", "Zn 38 (5 O and 1 H, was 4 O) 2.13 -0.10 -0.04", "O 106 (InZn3) 2.13 0.53 0.55", "O 133 (Zn4) 2.50 -0.12 0.07", "O 135 (Zn4) 2.76 0.39 0.31", "O 121 (InZn3) 2.79 -0.35 -0.04", "O 117 (InZn3, was In2Zn2) 2.79 -0.19 -0.10", "O 138 (Zn4) 2.83 0.04 -0.03", "O 111 (Zn4) 2.88 0.44 0.47", "O 145 (Zn4, was InZn3) 2.93 0.06 0.07", "Zn 53 (5 O, was 4 O) 2.96 -0.12 -0.24", "O 77 (InZn3) 2.96 -0.04 -0.25", "O 140 (InZn3) 2.97 0.29 0.01", "O 80 (Zn4) 3.06 0.04 0.04", "Zn 19 (4 O) 3.08 0.14 0.25", "In 5 (4 O) 3.25 0.42 0.09", "Zn 56 (4 O) 3.29 0.13 0.17", "O 87 (Zn4) 3.36 -0.16 -0.15", "O 90 (Zn5, was Zn4) 3.53 -0.27 -0.33", "Zn 20 (3 O) 3.54 0.92 0.07", "Zn 13 (4 O) 3.62 0.04 0.12", "O 107 (InZn3) 3.75 -0.21 -0.17", "Zn 64 (4 O, was 5 O) 3.75 -0.09 0.49", "O 78 (In2Zn2, was In2Zn) 3.79 -0.31 -0.03", "O 147 (In2Zn2) 3.82 -0.40 -0.34", "O 84 (In2Zn2) 3.84 -0.26 -0.55", "Zn 54 (4 O) 3.86 -0.07 0.23", "O 98 (In2Zn2) 3.88 0.32 -0.21", "Zn 40 (4 O) 3.90 0.02 -0.34"]}, "initial-state_shifts_in_r²SCAN_of_the_cell's_77_O": {"mean_change_from_the_perfect_film_of_the_19_within_4_Å_eV": -0.06, "greatest_eV": {"here": 0.61, "at_the_same_sites_in_the_perfect_film": 0.56}, "number_over_+0.8_eV": {"here": 0, "at_the_same_sites_in_the_perfect_film": 0}}, "rough_addition_to_the_shifts_beside_the_defect_if_it_were_alone,_with_no_background_or_free_carriers,_as_a_point_charge_in_the_film's_calculated_static_permittivity_eV": -0.23, "mean_seconds_for_one_hole_on_16_vCPUs,_with_the_last_two_starting_from_r²SCAN's_orbitals": {"the start in PBEsol": 179, "r²SCAN": 302, "LAK": 406, "HSE06": 2056}, "run_times": ["r²SCAN ground state, with core levels and field gradients, in VASP, 2 runs (150 atoms): 468 to 516 s each on 16 vCPUs (AMD EPYC).", "single points with a core hole in r²SCAN, then LAK, then HSE06, in VASP, 4 runs (150 atoms): 2,776 to 3,140 s each on 16 vCPUs (AMD EPYC, Intel Xeon).", "LAK ground state, with core levels and field gradients, in VASP (150 atoms): 661 s on 16 vCPUs (Intel Xeon).", "HSE06 ground state, with core levels and field gradients, in VASP (150 atoms): 2,200 s on 16 vCPUs (AMD EPYC)."]}